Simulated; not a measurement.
{"formula": "C20H24Br2N8O6S2", "space_group": "P-1", "property": "spin–orbit splittings at the band edges", "method": {"name": "r²SCAN with spin–orbit coupling", "program": "dft", "known_error": "In our tests on 11 semiconductors with no atom heavier than tellurium, r²SCAN's split-off energies were typically 5% under the measured ones (in Carrier and Wei, arXiv:cond-mat/0403409), while its gaps are usually too narrow, and its spin splittings have had only one test against measurement (Sakano et al., arXiv:1205.3005)."}, "notes": ["The bands, and so the gap, were made self-consistent with spin–orbit coupling, with no atom moved.", "The crystal has an inversion, which with time reversal keeps every level twofold, so no band's spins are split.", "Coordinates of k are in the reciprocal axes of the conventional cell.", "The remaining notes are on the crystal's structure and ground state.", "In a crystal of molecules, the gap in r²SCAN+rVV10 was typically 35 to 45% narrower than by G₀W₀ in our tests."], "structure": {"cell": {"a": 6.195, "b": 7.158, "c": 14.878, "alpha": 90.9, "beta": 101.46, "gamma": 92.41}, "sites": [["C", "2i", 0.0334, 0.2247, 0.2398], ["C", "2i", 0.0656, 0.1566, 0.1565], ["C", "2i", 0.1045, 0.9486, 0.9011], ["C", "2i", 0.1685, 0.8122, 0.734], ["C", "2i", 0.2788, 0.5435, 0.9811], ["C", "2i", 0.3048, 0.9858, 0.8741], ["C", "2i", 0.337, 0.9182, 0.79], ["C", "2i", 0.3751, 0.4768, 0.9108], ["C", "2i", 0.4043, 0.5656, 0.0692], ["C", "2i", 0.4309, 0.7698, 0.4077], ["H", "2i", 0.1078, 0.5793, 0.9661], ["H", "2i", 0.1635, 0.3078, 0.2841], ["H", "2i", 0.1699, 0.9146, 0.4304], ["H", "2i", 0.1735, 0.5768, 0.403], ["H", "2i", 0.2186, 0.1865, 0.1336], ["H", "2i", 0.2674, 0.3251, 0.5985], ["H", "2i", 0.2739, 0.0845, 0.5801], ["H", "2i", 0.2782, 0.4584, 0.8419], ["H", "2i", 0.3848, 0.048, 0.4009], ["H", "2i", 0.4347, 0.0654, 0.9202], ["H", "2i", 0.4308, 0.486, 0.4081], ["H", "2i", 0.4917, 0.9463, 0.7684], ["O", "2i", 0.0764, 0.8459, 0.5585], ["O", "2i", 0.1156, 0.5311, 0.6188], ["O", "2i", 0.4402, 0.7396, 0.6268], ["N", "2i", 0.0908, 0.0185, 0.9885], ["N", "2i", 0.3097, 0.9204, 0.405], ["N", "2i", 0.3392, 0.5995, 0.4112], ["N", "2i", 0.3564, 0.2098, 0.5953], ["S", "2i", 0.203, 0.7251, 0.6261], ["Br", "2i", 0.2722, 0.6593, 0.1647]], "relaxed_in": "r²SCAN+rVV10", "starting_structure": "a measured one from the Crystallography Open Database"}, "values": {"r²SCAN_gap_without_the_coupling_eV": 2.08, "r²SCAN_gap_with_the_coupling_eV": 2.08, "valence_top_at": "near k = (0.48, 0.42, −0.1)", "conduction_bottom_at": "near k = (−0.5, 0.08, 0.42)", "valence_spin_splitting_meV": 0, "valence_spin_splitting_coefficient_α_eV_Å": 0, "conduction_spin_splitting_meV": 0, "conduction_spin_splitting_coefficient_α_eV_Å": 0}, "ground_state": {"method": "r²SCAN+rVV10", "program": "dft", "energy_above_hull_meV_per_atom": 221, "magnetic_order": "none"}, "notes_on_the_results": {"notes": ["Without the coupling, neither edge is a threefold level that lies clear of the other bands, so no split-off energy is given.", "The remaining notes are on the crystal's structure and ground state.", "Its volume ends 5% smaller than in the measured structure from which it began. The calculation leaves out thermal and zero-point expansion."]}, "run_times": {"this_property": ["r²SCAN single point, 2 runs (62 atoms): 8 s (16 k-points) and 27 s (60 k-points) on 16 vCPUs.", "r²SCAN single point with band energies, 2 runs (62 atoms, 16 k-points): 16 s (bands at 47 k-points) and 25 s (bands at 75 k-points) on 16 vCPUs (AMD EPYC).", "r²SCAN+SOC single point with band energies (62 atoms, 16 k-points, with a search for the band edges over many further k-points): 39 s on 16 vCPUs (AMD EPYC).", "Together these used 31 vCPU-minutes."]}}